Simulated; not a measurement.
{"formula": "Mg2Pd5InSi2", "space_group": "P4/mbm", "property": "relaxed structure and formation energy", "method": {"name": "r²SCAN", "program": "dft", "known_error": "On alloys and other crystals with few anions or none in our tests, it missed measured formation enthalpies by 0.05 eV per atom and volumes by 1.5% on average. Its competing phases and elements may have used any of our builds. Put on one zero, their energies agreed within 0.13 meV per atom in nine of ten, but about one magnetic run in fifty ended in another state."}, "notes": ["A learned potential took the relaxation's first steps, and DFT finished it. No distortion of lower symmetry was looked for, except any that an order of spins or orbitals brings, so the crystal may be unstable against one.", "The hull is built from a list of measured and predicted phases of these elements, in the same method. Most of those were relaxed by a learned potential and then loosely by DFT, which in a few left the potential's cell as it was.", "In our tests the cohesive energies of 22 transition metals missed by 0.4 eV per atom on average, and a compound carries its elements' errors in proportion.", "The states at the Fermi level are averaged over about 0.1 eV.", "A label such as Pd1 counts that element's sites, in the structure's order.", "Our list of phases has no other structure of this formula, so none was compared."], "values": {"formation_energy_eV_per_atom": -0.615, "energy_above_hull_meV_per_atom": 60, "cohesive_energy_eV_per_atom": 4.18, "band_gap_eV": 0.0, "states_at_fermi_level_per_eV_per_atom": 0.32, "unenhanced_sommerfeld_coefficient_mJ_per_K2_per_mol_of_atoms": 0.75, "density_g_per_cm3": 7.68, "volume_Å3_per_atom": 16.25, "magnetic_order": "none", "dimensions_of_bonding": 3, "is_polar": false, "nearest_neighbours_Å": {"Pd–Si": 2.39, "Mg–Si": 2.76, "Pd–In": 2.78}, "neighbours": {"Mg": "3 Si (1 at 2.76 and 2 at 2.92 Å), 10 Pd (2 at 2.92, 4 at 3.04 and 4 at 3.14 Å) and 2 Mg at 3.47 Å", "Pd1": "4 Si at 2.45 Å, 4 Pd at 2.88 Å and 4 Mg at 2.92 Å", "Pd2": "2 Si at 2.39 Å (93° apart), 2 In at 2.78 Å, 4 Pd (1 at 2.88, 1 at 2.95 and 2 at 3.06 Å) and 4 Mg (2 at 3.04 and 2 at 3.14 Å)", "In": "8 Pd at 2.78 Å [cube]", "Si": "6 Pd (4 at 2.39 and 2 at 2.45 Å) and 3 Mg (1 at 2.76 and 2 at 2.92 Å)"}, "shortest_distances_of_other_pairs_Å": {"Si–Si": 3.46, "In–In": 3.47, "Mg–In": 3.58, "In–Si": 3.82}, "lowest_mixture_of_other_formulas": [{"formula": "MgPd2Si", "space_group": "Cmcm", "share_of_atoms": 0.45, "formation_energy_eV_per_atom": -0.687, "structure_is_from": "OQMD"}, {"formula": "Mg6Pd16Si7", "space_group": "Fm-3m", "share_of_atoms": 0.362, "formation_energy_eV_per_atom": -0.707, "structure_is_by_analogy": true}, {"formula": "MgPd6In8", "space_group": "R-3", "share_of_atoms": 0.188, "formation_energy_eV_per_atom": -0.586, "structure_is_from": "Alexandria"}], "energy_above_that_mixture_meV_per_atom": 60}, "structure": {"cell": {"a": 9.677, "c": 3.471}, "sites": [["Mg", "4g", 0.172, 0.672, 0], ["Pd", "2c", 0, 0.5, 0.5], ["Pd", "8j", 0.0726, 0.2118, 0.5], ["In", "2a", 0, 0, 0], ["Si", "4g", 0.3735, 0.8735, 0]], "relaxed_in": "r²SCAN", "before_relaxation": {"source": "a calculated one from the Alexandria database", "space_group": "P4/mbm", "cell": {"a": 9.768, "c": 3.491}, "sites": [["Mg", "4g", 0.1725, 0.6725, 0], ["Pd", "2c", 0, 0.5, 0.5], ["Pd", "8j", 0.0724, 0.2116, 0.5], ["In", "2a", 0, 0, 0], ["Si", "4g", 0.3738, 0.8738, 0]]}}, "notes_on_the_results": {"notes": ["The formation energy is relative to hcp Mg, fcc Pd (ferromagnetic in r²SCAN, unlike the real metal; the moments lower that metal by about 10 meV per Pd atom), tetragonal In and diamond Si.", "No lower state came from starting with parallel spins."]}, "run_times": {"relaxation_and_ground_state": ["The learned potential PET-MAD, first guess at the structure, which DFT may not use (20 atoms): 11 s on 4 vCPUs (AMD EPYC).", "r²SCAN single point, 4 runs (20 atoms): from 26 s (108 k-points, light settings) to 50 s (32 k-points, spin-polarised) on 4 vCPUs (Intel Xeon), summing to 2.8 min.", "r²SCAN single point (20 atoms, 288 k-points): 18 s on 16 vCPUs (Intel Xeon).", "r²SCAN relaxation, 2 runs (20 atoms): 23 s (112 k-points, 7 steps) and 59 s (288 k-points, 5 steps) on 16 vCPUs (Intel Xeon).", "r²SCAN single point with band energies (20 atoms, 144 k-points, bands at 84 k-points): 22 s on 16 vCPUs (Intel Xeon).", "Together these used 44 vCPU-minutes."]}}